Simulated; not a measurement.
{"formula": "MnPd4Bi", "space_group": "C2/m", "property": "electric field gradients and quadrupole couplings", "method": {"name": "r²SCAN", "program": "our DFT code", "known_error": "In our tests on 74 crystals, none a known magnet or with a U, 83 quadrupole couplings lay typically 10% from the measured ones, but small ones can be far off, and in four salts with nearly degenerate d orbitals Fe's Mössbauer splittings were mostly 1.6 to 3 times too large."}, "notes": ["The gradients are for atoms at rest. Vzz is the tensor's principal value of largest size. A coupling is the size of eQVzz/h, for the isotope's tabulated quadrupole moment Q (Stone, IAEA, INDC(NDS)-0833, 2021, and for Bi arXiv:2503.19488). A site's number counts its element's sites in the structure's order. The gradients are calculated with harder PAW data than usual, which can change the gradients at elements other than Bi by about a tenth.", "Spin–orbit coupling is left out, which can move the gradients at and beside Bi. In our tests it moved some heavy elements' by next to nothing, and Bi's in Bi₂Se₃ by over half.", "The gradients are those of the magnetic state, whose order, uneven filling of the orbitals or slight distortion can give a site a gradient or an asymmetry that the structure's symmetry forbids. Where it makes a site's atoms differ, the largest is given. An NQR line leaves out the hyperfine field of that order, which would split it.", "The remaining notes are on the crystal's structure and ground state.", "A non-collinear magnetic order, of which none was calculated, may be lower.", "r²SCAN can give a metal moments that are too large, or that the real one lacks, and can choose the wrong order."], "caution": "Some of these results are doubtful; see the notes after them.", "structure": {"cell": {"a": 4.843, "b": 8.755, "c": 4.831, "beta": 103.91}, "sites": [["Mn", "2a", 0, 0, 0], ["Pd", "4g", 0, 0.3324, 0], ["Pd", "4h", 0, 0.1619, 0.5], ["Bi", "2d", 0, 0.5, 0.5]], "relaxed_in": "r²SCAN", "starting_structure": "a calculated one from the Alexandria database"}, "values": {"sites": {"Mn": {"Vzz_1e21_V_per_m2": 2.3, "asymmetry": 0.2, "isotope": "55Mn", "quadrupole_coupling_size_MHz": 18.4, "highest_NQR_line_MHz": 5.46}, "Pd1": {"Vzz_1e21_V_per_m2": 2.7, "asymmetry": 0.46, "isotope": "105Pd", "quadrupole_coupling_size_MHz": 43.1, "highest_NQR_line_MHz": 12.5}, "Pd2": {"Vzz_1e21_V_per_m2": 2.12, "asymmetry": 0.22, "isotope": "105Pd", "quadrupole_coupling_size_MHz": 33.8, "highest_NQR_line_MHz": 10.1}, "Bi": {"Vzz_1e21_V_per_m2": 4.26, "asymmetry": 0.95, "Vzz_axis": "along b (towards a neighbouring Pd)", "isotope": "209Bi", "quadrupole_coupling_size_MHz": 43.5, "highest_NQR_line_MHz": 6.68}}}, "ground_state": {"method": "r²SCAN", "program": "our DFT code", "energy_above_hull_meV_per_atom": 71, "magnetic_order": "antiferromagnetic"}, "notes_on_the_results": {"notes": ["At Bi, a coarser mesh of k-points changes the gradient by 16%.", "By Löwdin's projections, Bi's p orbital along the axis of Vzz holds 1.09 electrons, and the two across it 1.12 each on average. These counts move charge from anions to cations, so they compare only between sites with like neighbours, and to about 0.03 electron. In our tests an imbalance of under 0.2 electron followed the gradient poorly.", "The gradient at Pd1 and Pd2 is what is left of large parts that cancel. In our repeats of gradients over 0.3 × 10²¹ V/m² that passed our other checks, our DFT code's and VASP's sizes differed by over a quarter at 3 of 36 sites of Pd and 12 of 55 of Pt.", "At Mn, Pd1 and Pd2, a coarser mesh of k-points may change the gradient by up to a quarter, or by 0.04 × 10²¹ V/m² where it is small.", "Where the asymmetry is near 1, Vzz's sign and axis say little.", "The remaining notes are on the crystal's structure and ground state.", "In its magnetic order, a distortion strains the crystal by up to 0.4%, which is averaged out in the structure that is given."]}, "run_times": {"this_property": ["Our DFT code, r²SCAN single point with electric field gradients (12 atoms, 1,040 k-points, spin-polarised, 800 eV cutoff): 3.1 min on 32 vCPUs (AMD EPYC).", "Our DFT code, r²SCAN single point with electric field gradients (12 atoms, 486 k-points, spin-polarised, 800 eV cutoff): 1.8 min on 16 vCPUs (AMD EPYC).", "Our DFT code, r²SCAN single point (12 atoms, 600 k-points, spin-polarised): 2.6 min on 16 vCPUs (AMD EPYC).", "Together these used 2.9 vCPU-hours."]}}